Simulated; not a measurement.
{"formula": "Sc4NiGa", "space_group": "C2/c", "property": "relaxed structure and formation energy", "method": {"name": "r²SCAN", "program": "dft", "known_error": "On alloys and other crystals with few anions or none in our tests, it missed measured formation enthalpies by 0.05 eV per atom and volumes by 1.5% on average. Its competing phases and elements may have used any of our builds. Put on one zero, their energies agreed within 0.13 meV per atom in nine of ten, but about one magnetic run in fifty ended in another state."}, "notes": ["A learned potential took the relaxation's first steps, and DFT finished it. No distortion of lower symmetry was looked for, except any that an order of spins or orbitals brings, so the crystal may be unstable against one.", "The hull is built from a list of measured and predicted phases of these elements, in the same method. Most of those were relaxed by a learned potential and then loosely by DFT, which in a few left the potential's cell as it was.", "In our tests the cohesive energies of 22 transition metals missed by 0.4 eV per atom on average, and a compound carries its elements' errors in proportion.", "The states at the Fermi level are averaged over about 0.1 eV.", "A label such as Sc1 counts that element's sites, in the structure's order.", "The formation energy is relative to hcp Sc (ferromagnetic in r²SCAN, unlike the real metal; the moments lower that metal by about 40 meV per Sc atom), ferromagnetic fcc Ni and α-Ga.", "Our list of phases has no other structure of this formula, so none was compared."], "caution": "Some of these results are doubtful; see the notes after them.", "values": {"formation_energy_eV_per_atom": -0.362, "energy_above_hull_meV_per_atom": 99, "cohesive_energy_eV_per_atom": 4.3, "band_gap_eV": 0.0, "states_at_fermi_level_per_eV_per_atom": 0.87, "unenhanced_sommerfeld_coefficient_mJ_per_K2_per_mol_of_atoms": 2.04, "density_g_per_cm3": 4.14, "volume_Å3_per_atom": 20.58, "magnetic_order": "ferromagnetic", "kind_of_order_is_decided_in_this_method": false, "net_moment_μB_per_formula_unit": 1.86, "dimensions_of_bonding": 3, "is_polar": false, "nearest_neighbours_Å": {"Sc–Ni": 2.64, "Sc–Ga": 2.89}, "neighbours": {"Sc1": "2 Ni at 2.71 and 2.77 Å, 2 Ga at 2.89 and 2.90 Å and 8 Sc at 3.16 to 3.36 Å", "Sc2": "2 Ni at 2.64 and 2.68 Å, 3 Ga (1 at 2.90, 1 at 2.95 and 1 at 3.51 Å) and 8 Sc at 3.19 to 3.36 Å", "Ni": "8 Sc at 2.64 to 2.77 Å and 2 Ni at 2.70 Å", "Ga": "10 Sc (8 at 2.89 to 2.95 and 2 at 3.51 Å)"}, "lowest_mixture_of_other_formulas": [{"formula": "Sc8NiGa3", "space_group": "P6_3mc", "share_of_atoms": 0.667, "formation_energy_eV_per_atom": -0.524, "structure_is_by_analogy": true}, {"formula": "Sc2Ni", "space_group": "Pnma", "share_of_atoms": 0.333, "formation_energy_eV_per_atom": -0.337, "structure_is_by_analogy": true}], "energy_above_that_mixture_meV_per_atom": 99}, "structure": {"cell": {"a": 8.137, "b": 12.446, "c": 5.394, "beta": 115.27}, "sites": [["Sc", "8f", 0.1189, 0.1783, 0.0786], ["Sc", "8f", 0.2113, 0.4307, 0.3189], ["Ni", "4e", 0, 0.0026, 0.25], ["Ga", "4e", 0, 0.6296, 0.25]], "relaxed_in": "r²SCAN", "before_relaxation": {"source": "a calculated one from the Alexandria database", "space_group": "C2/c", "cell": {"a": 8.16, "b": 12.392, "c": 5.361, "beta": 113.67}, "sites": [["Sc", "8f", 0.1169, 0.1761, 0.0732], ["Sc", "8f", 0.2094, 0.4281, 0.3283], ["Ni", "4e", 0, 0.0008, 0.25], ["Ga", "4e", 0, 0.6285, 0.25]]}}, "notes_on_the_results": {"notes": ["The magnetic order is undecided, since the lowest states are too close to rank with confidence. DFT often gives a metal weak moments that the real one lacks, so this one's may not be real."]}, "run_times": {"relaxation_and_ground_state": ["The learned potential PET-OMat, first guess at the structure, which DFT may not use (12 atoms): 8 s on 4 vCPUs (AMD EPYC).", "r²SCAN single point, 2 runs (12 atoms): 14 s (147 k-points, light settings) and 23 s (45 k-points, spin-polarised) on 4 vCPUs (AMD EPYC).", "r²SCAN single point, 19 runs (spin-polarised): from 11 s (12 atoms, 147 k-points, light settings) to 2.5 min (24 atoms, 80 k-points, light settings) on 16 vCPUs, summing to 15 min.", "r²SCAN relaxation, 2 runs (spin-polarised, 5 steps): 50 s (24 atoms, 80 k-points) and 80 s (12 atoms, 175 k-points) on 16 vCPUs.", "r²SCAN single point with band energies (12 atoms, 360 k-points, bands at 277 k-points, spin-polarised): 2.2 min on 16 vCPUs (Intel Xeon).", "Together these used 5.3 vCPU-hours."]}}